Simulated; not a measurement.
{"formula": "Sb4Se3S3", "space_group": "Pmc2_1", "property": "Seebeck coefficient against doping and temperature", "of": {"carriers": "holes"}, "method": {"name": "Boltzmann equation at a constant relaxation time, on HSE06's bands with spin–orbit coupling, as our own script fitted them to its levels and r²SCAN's", "program": "The DFT code and BoltzTraP2 26.3.1", "known_error": "In our only tests with gaps over 1 eV in r²SCAN, on three oxides and TiCoSb, whose gaps reach 2.2 eV, it fell short of all 14 measured coefficients, typically by a third. Our checks add no k-points between the lines that a note describes, so a value can occasionally be off by several times what they show, above all where many bands cross near an edge, as in a supercell."}, "notes": ["Each mass is that of one parabolic band with as many holes and the same conductivity or Seebeck coefficient.", "While one sign of carrier conducts, the coefficient depends on how the relaxation time changes with energy, and not on its length. The second set of values has scattering in proportion to the density of states, which in doped crystals missed measurements by more, nearly always falling short, and sometimes had the wrong sign.", "The highest power factor is sought among the dopings of 10¹⁷ to 10²¹ per cm³ that give the coefficient the carriers' own sign, and leave the Fermi level within 0.5 eV of the gap.", "Doping only moves the Fermi level in the static crystal's bands, which is crude at 10²¹ per cm³. Phonon drag and polarons are left out, and whether the crystal can be so doped or so heated isn't calculated.", "The remaining notes are on the crystal's structure and ground state.", "Without spin–orbit coupling, a narrow gap in r²SCAN+rVV10 of a compound of Sb, Te, Hg or Tl can be too wide as well as too narrow."], "caution": "Some of these results are doubtful; see the notes after them.", "values": {"net_doping_per_cm3": [1e+18, 1e+19, 1e+20, 1e+21], "seebeck_coefficient_microvolt_per_K": {"300 K": [612, 414, 220, 53], "600 K": [682, 484, 286, 103], "900 K": [720, 529, 332, 147]}, "seebeck_coefficient_with_scattering_by_density_of_states_microvolt_per_K": {"300 K": [588, 391, 198, 32], "600 K": [649, 451, 253, 63], "900 K": [661, 487, 289, 96]}, "seebeck_coefficient_by_axis_microvolt_per_K": {"a": {"300 K": [630, 432, 236, 67], "600 K": [702, 503, 306, 118], "900 K": [733, 547, 349, 160]}, "b": {"300 K": [602, 404, 210, 36], "600 K": [664, 466, 268, 79], "900 K": [703, 507, 310, 123]}, "c": {"300 K": [591, 393, 198, 54], "600 K": [672, 474, 279, 121], "900 K": [738, 543, 347, 179]}}, "conductivity_over_relaxation_time_1e18_per_ohm_m_s": {"300 K": [0.02, 0.2, 1.9, 17], "600 K": [0.018, 0.18, 1.8, 15], "900 K": [0.016, 0.16, 1.5, 13]}, "conductivity_over_relaxation_time_by_axis_1e18_per_ohm_m_s": {"a": {"300 K": [0.023, 0.23, 2.4, 26], "600 K": [0.024, 0.24, 2.5, 24], "900 K": [0.024, 0.23, 2.3, 22]}, "b": {"300 K": [0.032, 0.31, 3.0, 22], "600 K": [0.026, 0.26, 2.5, 19], "900 K": [0.02, 0.2, 2.0, 16]}, "c": {"300 K": [0.0047, 0.047, 0.44, 2.9], "600 K": [0.0037, 0.037, 0.36, 2.9], "900 K": [0.0033, 0.032, 0.32, 2.9]}}, "undoped_seebeck_coefficient_microvolt_per_K": {"900 K": -483}, "undoped_seebeck_coefficient_with_scattering_by_density_of_states_microvolt_per_K": {"900 K": -733}, "undoped_seebeck_coefficient_by_axis_microvolt_per_K": {"a": {"900 K": -626}, "b": {"900 K": -60}, "c": {"900 K": 22}}, "undoped_conductivity_over_relaxation_time_1e18_per_ohm_m_s": {"900 K": 0.0023}, "undoped_conductivity_over_relaxation_time_by_axis_1e18_per_ohm_m_s": {"a": {"900 K": 0.0052}, "b": {"900 K": 0.0015}, "c": {"900 K": 0.00022}}, "undoped_carriers_of_each_sign_per_cm3": {"900 K": 3.3e+16}, "fermi_level_below_the_valence_band_top_eV": {"300 K": [-0.12, -0.06, 0.0, 0.14], "600 K": [-0.3, -0.18, -0.05, 0.12], "900 K": [-0.49, -0.31, -0.13, 0.09]}, "conductivity_mass_in_electron_masses": {"300 K": [1.4, 1.4, 1.4, 1.7], "600 K": [1.6, 1.6, 1.6, 1.8], "900 K": [1.8, 1.8, 1.8, 2.1]}, "seebeck_mass_in_electron_masses": {"300 K": [2.5, 2.5, 2.4, 1.8], "600 K": [2.2, 2.1, 2.1, 1.9], "900 K": [2.0, 2.0, 2.0, 2.0]}, "highest_power_factor_over_relaxation_time_1e10_W_per_m_K2_s": {"300 K": 10, "600 K": 20, "900 K": 29}, "doping_at_that_power_factor_per_cm3": {"300 K": 2e+20, "600 K": 4e+20, "900 K": 7e+20}, "seebeck_coefficient_at_that_power_factor_microvolt_per_K": {"300 K": 158, "600 K": 171, "900 K": 169}, "gap_of_these_bands_eV": 1.4}, "structure": {"cell": {"a": 3.913, "b": 11.407, "c": 11.611}, "sites": [["Sb", "2a", 0, 0.0885, 0], ["Sb", "2a", 0, 0.2937, 0.3222], ["Sb", "2b", 0.5, 0.2098, 0.6225], ["Sb", "2b", 0.5, 0.4212, 0.9395], ["Se", "2a", 0, 0.049, 0.6869], ["Se", "2a", 0, 0.3815, 0.5285], ["Se", "2b", 0.5, 0.1233, 0.4152], ["S", "2a", 0, 0.3099, 0.8472], ["S", "2b", 0.5, 0.1968, 0.0932], ["S", "2b", 0.5, 0.4454, 0.2651]], "relaxed_in": "r²SCAN+rVV10", "starting_structure": "a calculated one from the Materials Project"}, "ground_state": {"method": "r²SCAN+rVV10", "program": "dft", "energy_above_hull_meV_per_atom": 7, "magnetic_order": "none"}, "notes_on_the_results": {"notes": ["The bands are r²SCAN's, corrected by a fit to HSE06's own levels at 34 k-points. Near the edges the fit misses a point that is left out of it by about 5 meV, on average.", "The bands have a gap of 1.40 eV, against a gap of 1.11 eV in r²SCAN with spin–orbit coupling.", "Within 0.3 eV of their top, the valence bands have maxima at a point near k = (0, 0.14, 0.36) (2 valleys, in one spin–orbit branch), at Γ (one valley, in one spin–orbit branch, 0.01 eV lower), at the zone-boundary point k = (0, 0, 0.5) (one valley, 0.03 eV lower), at a point near k = (0.05, 0, 0.28) (4 valleys, in one spin–orbit branch, 0.19 eV lower) and further off at other points. Here k is in the reciprocal axes of the conventional cell. Valleys with a barrier of under 15 meV between them count as one. Where the coupling parts the spins, a valley that is named for a point may lie beside it. Where two bands cross, the interpolation can make the crossing look like a valley.", "The sums count the calculated bands' states within 1.2 eV of the band edges, with BoltzTraP2's limit on the Fermi function's argument (fd._FD_XMAX) set to 60. For the second set, our script finds the mean squared velocity at each energy in bins of 0.005 meV, on up to eight randomly shifted k-meshes.", "BoltzTraP2 interpolated the bands from 277 k-points that symmetry leaves distinct, and misses further points near the edges by about 2 meV. The crystal's lattice planes lie up to 11.6 Å apart, so each k-point near a band edge was put on a line of 12 across the zone, at right angles to those planes. As a check, the sums were repeated with lines of half as many, and with a Fourier series that is smoother from one line to the next, each time with other random shifts. That changes the given tables of Seebeck coefficients and conductivities by 5% or less, with a coefficient's size taken as at least 86 μV/K and at most 500.", "At 900 K and light doping, the undoped crystal's own electrons and holes shrink the second set's values. Those values then hang on the gap.", "The undoped values hang on the gap, and the coefficient above all on the assumption that electrons and holes have the same relaxation time. At 900 K they hold only for a perfect crystal, since a real one's defects can outnumber so few carriers. At 300 and 600 K so few carriers cross the gap that they aren't given.", "The values without an axis are for grains of all orientations side by side. It can conduct under 5% as well along c as it does at best, so the coefficient there is of little use, and a few carriers of the other sign can set it."]}, "run_times": {"this_property": ["r²SCAN single point, 2 runs (20 atoms): 11 s (20 k-points) and 1.7 min (90 k-points) on 4 vCPUs.", "r²SCAN single point with band energies, 2 runs (20 atoms, 20 k-points): 28 s (bands at 51 k-points) and 37 s (bands at 60 k-points) on 16 vCPUs.", "r²SCAN single point with band energies (20 atoms, 20 k-points, bands at 13 k-points): 23 s on 4 vCPUs (AMD EPYC 9R45).", "r²SCAN+SOC single point with band energies, 8 runs (20 atoms, 20 k-points): from 36 s (bands at 4 k-points) to 2.9 min (bands at 60 k-points) on 16 vCPUs, summing to 13 min.", "Gaussian-process model of a hybrid's correction to the bands, 3 runs: 2 s each on 4 vCPUs (AMD EPYC), summing to 6 s.", "HSE06+SOC single point with band energies, 4 runs (20 atoms, 6 k-points, light settings): from 3.5 min (bands at 6 k-points) to 7.8 min (bands at 9 k-points) on 32 vCPUs (AMD EPYC), summing to 23 min.", "BoltzTraP2, band interpolation and Boltzmann transport, 3 runs (20 atoms, 36 bands): from 37 s (277 irreducible k-points) to 48 s (214 irreducible k-points) on 4 vCPUs (AMD EPYC), summing to 2.2 min.", "BoltzTraP2, band interpolation and search for valleys (20 atoms, 36 bands, 163 irreducible k-points): 4 s on 4 vCPUs (AMD EPYC).", "Together these used 16 vCPU-hours."]}}